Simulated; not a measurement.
{"formula": "Ca2NpO4", "space_group": "Pbam", "property": "refractive index and optical absorption", "method": {"name": "r²SCAN by independent particles, moved to HSE06's gap, without excitons, local fields, phonons or spin–orbit coupling", "program": "dft", "known_error": "We have no test on magnets, and in our tests on 54 other crystals with direct gaps over 1.2 eV, it missed the refractive index measured below the gap by 3% on average."}, "notes": ["Spin–orbit coupling, which is left out, splits a partly filled f shell, and may change the gap and this spectrum markedly.", "The onsets share the error of HSE06's gap. We have no test on such magnets, and in our tests on four magnetic dioxides of actinides HSE06 missed the measured gap by 0.3 eV on average.", "The remaining notes are on the crystal's structure and ground state.", "A partly filled 5f shell has several states in r²SCAN, and a calculation can end in one that is up to 0.1 eV per atom above the lowest, with another gap and another ranking of the magnetic orders.", "The ground state's moments on neptunium are the spins alone, without the orbital moments that spin–orbit coupling brings. The real moments on neptunium, and their order, may be quite different, or they may vanish.", "r²SCAN puts the filled 5f levels of neptunium too high and the empty ones too low, so the real gap may be much wider than r²SCAN's, as it was by 1.5 to 2 eV in our tests of three dioxides.", "With spin–orbit coupling a gap in r²SCAN is usually too narrow, so it needn't be nearer the real one than the gap without.", "r²SCAN can choose the wrong magnetic order, or give one to a crystal that really has none."], "caution": "Some of these results are doubtful; see the notes after them.", "values": {"refractive_index_at_long_wavelengths": 1.91, "electronic_permittivity": 3.66, "refractive_index_at_589_nm": 1.94, "refractive_index_at_589_nm_by_polarisation": {"along a": 1.92, "along b": 1.94, "along c": 1.97}, "birefringence_at_long_wavelengths": 0.045, "birefringence_at_589_nm": 0.052, "abbe_number": 39, "onset_of_direct_absorption_at_1_per_μm_eV": 3.77, "onset_above_band_gap_eV": 0.22, "onset_of_direct_absorption_at_10_per_μm_eV": 4.61, "direct_absorption_at_589_nm_per_μm": 0, "efficiency_of_an_ideal_solar_cell_0.5_μm_thick_by_direct_absorption_percent": 0.4}, "structure": {"cell": {"a": 5.818, "b": 9.945, "c": 3.497}, "sites": [["Ca", "4g", 0.0601, 0.3215, 0], ["Np", "2b", 0, 0, 0.5], ["O", "4g", 0.2414, 0.0407, 0], ["O", "4h", 0.1527, 0.7977, 0.5]], "relaxed_in": "r²SCAN", "starting_structure": "a calculated one from the Alexandria database"}, "ground_state": {"method": "r²SCAN", "program": "dft", "energy_above_hull_meV_per_atom": 28, "magnetic_order": "antiferromagnetic"}, "notes_on_the_results": {"notes": ["Every transition is moved up by 2.05 eV, which makes the least direct gap 3.62 eV, as in HSE06. The band gap in HSE06 is 3.55 eV, and without phonons nothing is absorbed between the two.", "The transition across r²SCAN's least direct gap is forbidden or nearly so: its Kane energy 2|p|²/m is under 0.01 eV. No transition at that point up to 3.0 eV higher has a mean Kane energy of 1 eV.", "The polarisations' onsets lie close together: their spread, from where one reaches 1 per μm to where all do, is 0.05 eV.", "Up to 11 eV, the mean ε₂, smoothed by 0.1 eV, has peaks of 0.72 at 4.6 eV, 0.67 at 5.6 eV and 4.3 at 8.6 eV.", "The shift exceeds the gap that it corrects, so the strength of the absorption near the edge is uncertain. Where that absorption is strong, the index is uncertain too, even at long wavelengths. In a magnet one shift for all transitions is crude, and those within an ion's own shell, which colour many such crystals, are missing. With Np, spin–orbit coupling could lower the edge by anything from almost nothing to about 1.2 eV, and no value from this spectrum is corrected for that. If p, d or f levels of Np form a band edge, spin–orbit coupling mixes them, which can brighten a weak or forbidden transition, though not one that parity forbids. r²SCAN misplaces the f levels of Np, so the transitions from or to them are unreliable."]}, "run_times": {"this_property": ["HSE06 single point with band energies, 2 runs (28 atoms, 3×3×3 k-mesh, bands at 7 k-points, spin-polarised): 22 to 27 min each on 16 vCPUs (Intel Xeon).", "PBEsol+U single point, 2 runs (28 atoms, 12 k-points, spin-polarised): 10 to 36 s each on 4 vCPUs (AMD EPYC).", "PBEsol+U search for the lowest filling of the orbitals (28 atoms, 12 k-points, spin-polarised, light settings): 5.2 min on 4 vCPUs (AMD EPYC).", "r²SCAN single point with independent-particle optics, 2 runs (28 atoms, 96 k-points, spin-polarised): 4.6 min (1 k-point for the optics, 129 empty bands) and 24 min (174 empty bands, k·p interpolation between the k-points) on 16 vCPUs (Intel Xeon).", "Together these used 21 vCPU-hours."]}}